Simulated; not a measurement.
{"formula": "Sb2Se3", "space_group": "R-3c", "property": "electronic permittivity and Born charges", "method": {"name": "HSE06 perturbation theory, with the ions held, on the structure from r²SCAN+rVV10", "program": "dft", "known_error": "In our tests of HSE06 on 19 crystals without moments, the electronic permittivity was typically 2% from the measured one, and at worst 35% too low."}, "notes": ["The remaining notes are on the crystal's structure and ground state.", "The ground state's two gaps alone don't show whether spin–orbit coupling has inverted the bands."], "caution": "Some of these results are doubtful; see the notes after them.", "values": {"electronic_permittivity": null, "refractive_index": null, "principal_refractive_indices": null, "birefringence": null, "reflectance_below_the_gap": null, "electronic_polarisability_Å3_per_formula_unit": null, "electronic_permittivity_tensor": null, "born_charges_e": null}, "structure": {"cell": {"a": 7.324, "c": 19.223}, "sites": [["Sb", "12c", 0, 0, 0.1577], ["Se", "18e", 0.2922, 0, 0.25]], "relaxed_in": "r²SCAN+rVV10", "starting_structure": "a calculated one from the Alexandria database"}, "ground_state": {"method": "r²SCAN+rVV10", "program": "dft", "energy_above_hull_meV_per_atom": 115, "magnetic_order": "none"}, "notes_on_the_results": {"notes": ["The numbers that follow are only as calculated, and are too unsure to count as results. The response to a field didn't converge with the k-points of our usual mesh, and no finer one was run. The DFT code puts the error of ε∞ at 6.3.", "Electronic permittivity ε∞, with the ions held: 18.01 in the plane of a and b and 17.98 along c, with a mean of 18.00. Well below the gap and above the vibrations, the mean gives a refractive index of 4.243, and the birefringence is 0.004, with the lower index for a field along c.", "Born charges in e, as means over directions: Sb +6.40 (principal values +6.03, +6.03 and +7.13), Se −4.27 (principal values −6.21, −6.07 and −0.52).", "Where the gap without exact exchange is narrow or closed, as it is here, HSE06's electronic permittivity can be far off.", "Spin–orbit coupling may invert the bands, and these values, which leave it out, could then be far off.", "The structure's stability wasn't tested in HSE06. In r²SCAN+rVV10 a vibration at Γ is imaginary, at 31i cm⁻¹.", "The remaining notes are on the crystal's structure and ground state.", "The crystal lies 115 meV per atom above another structure of this formula, a measured one (COD 1537807) in space group Pnma, whose strongest bonds, judged by their lengths, form chains.", "In r²SCAN+rVV10, a gap as narrow as this crystal's is often half the real one, or less."]}, "run_times": {"this_property": ["HSE06 single point (10 atoms, 3×3×3 k-mesh): 10 s on 16 vCPUs (AMD EPYC).", "HSE06 DFPT permittivity and Born charges with their ground state (10 atoms, 3×3×3 k-mesh, 6×6×6 k-mesh for the field's response in a reduced basis, 2×2×2 k-mesh for the exact exchange in that response): 13 min on 32 vCPUs (Intel Xeon).", "Together these used 7.2 vCPU-hours."]}}